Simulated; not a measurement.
{"formula": "Tl2PdPt3S6", "space_group": "P-3m1", "property": "refractive index and optical absorption", "method": {"name": "r²SCAN by independent particles, moved to HSE06's gap, without excitons, local fields, phonons or spin–orbit coupling", "program": "dft", "known_error": "In our tests on 54 crystals with direct gaps over 1.2 eV, it missed the refractive index measured below the gap by 3% on average, while Abbe numbers were about a quarter too high, and absorption near the edge was often only half the measured."}, "notes": ["If p, d or f levels of Tl and Pt form a band edge, spin–orbit coupling mixes them, which can brighten a weak or forbidden transition, though not one that parity forbids.", "The onsets share the error of HSE06's gap. In our tests on nine compounds of Pd, Pt or Ir without moments, none an oxide, fluoride or chloride, HSE06 missed the measured gap by 0.3 eV on average, either way.", "Coordinates of k are in the reciprocal axes of the conventional cell."], "caution": "Some of these results are doubtful; see the notes after them.", "values": {"refractive_index_at_long_wavelengths": 4.13, "electronic_permittivity": 17.1, "refractive_index_at_589_nm": 2.66, "refractive_index_at_589_nm_by_polarisation": {"across c": 2.68, "along c": 2.71}, "birefringence_at_long_wavelengths": 0.133, "birefringence_at_589_nm": 0.036, "abbe_number": null, "onset_of_direct_absorption_at_1_per_μm_eV": 0.84, "onset_above_band_gap_eV": 0.02, "onset_of_direct_absorption_at_10_per_μm_eV": 1.09, "direct_absorption_at_589_nm_per_μm": 29, "efficiency_of_an_ideal_solar_cell_0.5_μm_thick_by_direct_absorption_percent": 25.5}, "structure": {"cell": {"a": 7.149, "c": 5.915}, "sites": [["Tl", "2d", "1/3", "2/3", 0.3795], ["Pd", "1a", 0, 0, 0], ["Pt", "3e", 0.5, 0, 0], ["S", "6i", 0.1706, 0.8294, 0.802]], "relaxed_in": "r²SCAN", "starting_structure": "a calculated one from the Open Quantum Materials Database"}, "ground_state": {"method": "r²SCAN", "program": "dft", "energy_above_hull_meV_per_atom": 25, "magnetic_order": "none"}, "notes_on_the_results": {"notes": ["Every transition is moved up by 0.32 eV, which makes the least direct gap 0.84 eV, as in HSE06. The band gap in HSE06 is 0.81 eV, and without phonons nothing is absorbed between the two.", "The transition across r²SCAN's least direct gap, at a point near k = (0, 0.42, 0.06), is weak: its Kane energy 2|p|²/m is 0.93 eV, as a mean over polarisations (0.17 across c and 2.4 along c). The first transition at that point whose mean Kane energy is 1 eV or more lies 0.60 eV higher.", "The polarisations' onsets lie close together: their spread, from where one reaches 1 per μm to where all do, is 0.04 eV.", "Up to 8 eV, the mean ε₂, smoothed by 0.1 eV, has peaks of 20 at 1.6 eV and 15 at 3.0 eV.", "Light of 589 nm lies above the direct gap, so the index there is the real part of a complex one, which we haven't tested and which can change fast with the wavelength. The mean index rises by 0.7560 from 656 to 486 nm, for an Abbe number of 2.2, which doesn't count, since the crystal absorbs at or near those wavelengths.", "Sunlight (AM1.5G) offers 53.8 mA/cm² above the band gap of 0.81 eV, of which a film 500 nm thick on a mirror, with no reflection at its front, absorbs 52.5. With only the radiative loss of a perfect absorber with that gap, a film's efficiency would be 25.5%.", "Spin–orbit coupling, which is left out, narrows the least direct gap by 0.08 eV, and may move the onsets by as much.", "The remaining notes are on the crystal's structure and ground state.", "Without spin–orbit coupling, a narrow gap in r²SCAN of a compound of Sb, Te, Hg or Tl can be too wide as well as too narrow."]}, "run_times": {"this_property": ["HSE06 single point with band energies (12 atoms, 80 k-points, bands at 9 k-points): 52 s on 16 vCPUs (Intel Xeon).", "HSE06 single point (12 atoms, 80 k-points): 29 s on 16 vCPUs (Intel Xeon).", "r²SCAN single point with independent-particle optics (12 atoms, 150 k-points, 137 bands, k·p interpolation between the k-points): 1.9 min on 4 vCPUs (Intel Xeon).", "r²SCAN single point with independent-particle optics (12 atoms, 150 k-points, 1 k-point for the optics, 38 empty bands): 24 s on 4 vCPUs (Intel Xeon).", "Together these used 31 vCPU-minutes."]}}